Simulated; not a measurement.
{"formula": "BaAu2SnSe3S", "space_group": "P1", "property": "lattice thermal conductivity", "of": {"temperature_K": 300}, "method": {"name": "the phonons' Boltzmann equation with three-phonon, four-phonon and isotope scattering, and wave-like tunnelling between branches, on forces from r²SCAN+rVV10", "program": "The DFT code, phono3py 4.13 and FourPhonon 1.3, with our own scripts for the force constants", "known_error": "In our test of r²SCAN near 300 K on 44 crystals that are bonded in three dimensions, it lay typically 13% above single crystals' measured values and 50% above polycrystals', and one in ten was off by a factor of 2."}, "notes": ["Se and S are ordered here on sites with like surroundings, over which a real sample may mix them at random. The conductivity is the ordered model's. Scattering by disorder is left out, so the disordered alloy's may be several times lower, above all where it mixes unlike masses.", "The conductivity is a mean over directions, for the perfect lattice as it is at 0 K, whether or not that survives to this temperature.", "The force constants were fitted to the forces in 296 randomly displaced supercells, with Born charges found by perturbation theory with r²SCAN.", "The strongest bonds set the cubic forces' share, which says little of a loosely held atom.", "The carriers' medians are weighted by the heat that each mode carries, and that of the free path needn't be the product of the other two. These medians follow whichever modes still carry the heat, so more scattering can raise them.", "The carriers' speed along a direction is only its part that way, and the figures that name no direction are of the mean.", "Branches are counted from the lowest at each wavevector.", "The phonons' mesh has 1,331 wavevectors, and a listed mode's share of the heat is that of all its equivalent wavevectors together. The modes nearest Γ also stand for the longer waves that the mesh misses, so their shares, and those of the lowest frequencies, depend on the mesh.", "Tunnelling between branches is in the conductivity, and is left out of the shares of the heat and of the medians.", "An element's sites are numbered in the order in which the structure lists them.", "Wavevectors q are in the reciprocal axes of the conventional cell.", "The values leave out spin–orbit coupling."], "caution": "The crystal's structure or ground state is in some doubt; see the notes after the results.", "values": {"conductivity_W_per_m_K": 0.81, "conductivity_by_axis_W_per_m_K": {"a": 0.73, "b": 0.78, "c": 0.8}, "principal_conductivities_W_per_m_K": [0.49, 0.8, 1.1], "isotopically_pure_conductivity_W_per_m_K": 0.81, "conductivity_in_100_nm_grains_W_per_m_K": 0.65, "conductivity_by_axis_within_one_100_nm_grain_W_per_m_K": {"a": 0.58, "b": 0.63, "c": 0.64}, "frequency_below_which_heat_is_carried_in_100_nm_grains_cm-1": {"50%": 27, "90%": 71}, "percent_of_heat_by_the_lowest_three_branches_in_100_nm_grains": 69, "lattice_thermal_diffusivity_mm2_per_s": 0.57, "isochoric_heat_capacity_MJ_per_m3_K": 1.41, "heat_carriers": {"median_free_path_nm": 12, "median_speed_km_per_s": 1.1, "median_lifetime_ps": 11, "percent_of_heat_capacity_that_carries_half_the_heat": 1.4}, "heat_carriers_along_the_best_direction": {"median_speed_km_per_s": 0.98, "median_lifetime_ps": 10, "percent_of_heat_capacity_that_carries_half_the_heat": 0.89}, "heat_carriers_along_the_worst_direction": {"median_speed_km_per_s": 0.8, "median_lifetime_ps": 11, "percent_of_heat_capacity_that_carries_half_the_heat": 0.53}, "frequency_below_which_heat_is_carried_cm-1": {"50%": 24, "90%": 65}, "percent_of_heat_by_frequency_cm-1": {"0 to 10": 12, "10 to 20": 27, "20 to 30": 24, "30 to 40": 13, "40 to 50": 6, "50 to 60": 5, "60 to 70": 3, "70 to 80": 3, "80 to 90": 2, "over 90": 3}, "percent_of_heat_by_branch": {"1": 23, "2": 29, "3": 23, "4": 4, "5": 3, "6": 2, "7 to 24": 16}, "modes_that_carry_the_most_heat": [{"branch": 3, "at": "q = (1/11, −1/11, 0)", "equivalent_wavevectors": 2, "frequency_cm-1": 17, "speed_km_per_s": 2.8, "lifetime_ps": 33, "percent_of_heat": 1.8}, {"branch": 3, "at": "q = (0, 0, 1/11)", "equivalent_wavevectors": 2, "frequency_cm-1": 16, "speed_km_per_s": 2.9, "lifetime_ps": 31, "percent_of_heat": 1.7}, {"branch": 3, "at": "q = (0, 1/11, 0)", "equivalent_wavevectors": 2, "frequency_cm-1": 13, "speed_km_per_s": 2.3, "lifetime_ps": 44, "percent_of_heat": 1.5}, {"branch": 3, "at": "q = (1/11, 0, −1/11)", "equivalent_wavevectors": 2, "frequency_cm-1": 12, "speed_km_per_s": 2.2, "lifetime_ps": 46, "percent_of_heat": 1.5}, {"branch": 2, "at": "q = (0, 0, 1/11)", "equivalent_wavevectors": 2, "frequency_cm-1": 9, "speed_km_per_s": 1.5, "lifetime_ps": 93, "percent_of_heat": 1.5}, {"branch": 1, "at": "q = (0, 1/11, −1/11)", "equivalent_wavevectors": 2, "frequency_cm-1": 7, "speed_km_per_s": 1.4, "lifetime_ps": 110, "percent_of_heat": 1.4}, {"branch": 2, "at": "q = (1/11, −1/11, 0)", "equivalent_wavevectors": 2, "frequency_cm-1": 9, "speed_km_per_s": 1.6, "lifetime_ps": 73, "percent_of_heat": 1.2}, {"branch": 3, "at": "q = (0, 1/11, −1/11)", "equivalent_wavevectors": 2, "frequency_cm-1": 18, "speed_km_per_s": 2.9, "lifetime_ps": 19, "percent_of_heat": 1.1}], "heat_capacity_weighted_anharmonic_linewidth_percent_of_frequency": 3.9, "cubic_forces_at_classical_thermal_displacements_percent_of_harmonic": 22, "four_phonon_percent_of_heat_carrying_phonons_scattering": 15, "tunnelling_percent_of_conductivity": 9}, "structure": {"cell": {"a": 6.632, "b": 6.685, "c": 6.706, "alpha": 103.27, "beta": 119.15, "gamma": 106.07}, "sites": [["Ba", "1a", 0, 0, 0], ["Au", "1a", 0.4979, 0.6773, 0.1761], ["Au", "1a", 0.5022, 0.3133, 0.837], ["Sn", "1a", 0.9932, 0.4906, 0.4942], ["Se", "1a", 0.0248, 0.4917, 0.8902], ["Se", "1a", 0.3996, 0.4912, 0.5414], ["Se", "1a", 0.9714, 0.8594, 0.4651], ["S", "1a", 0.6154, 0.1457, 0.1185]], "relaxed_in": "r²SCAN+rVV10", "starting_structure": "a calculated one from the Open Quantum Materials Database"}, "ground_state": {"method": "r²SCAN+rVV10", "program": "dft", "energy_above_hull_meV_per_atom": 27, "magnetic_order": "none"}, "notes_on_the_results": {"notes": ["The direction of the lowest principal value lies 47° from the normal to a and c.", "The conductivity would be 18% higher without four-phonon scattering, and unchanged in the relaxation-time approximation.", "Our own correction for the longest sound waves, which phono3py's mesh samples poorly, gives 10% of the conductivity.", "The grains' walls are taken to scatter every phonon. The conductivity in grains includes 0.07 W/(m K) of tunnelling, which was calculated again with the walls' scattering added to the modes' widths. The values by axis within one grain include tunnelling.", "Tunnelling isn't calculated again for the mean values without four-phonon scattering and with one isotope of each element, but is held at 0.07 W/(m K).", "By the fitted force constants, the lowest optical mode at Γ is 31 cm⁻¹, with 61% of its kinetic energy on Ba, 20% on Se and 15% on Au (13% on Au1); and the lowest mode of the waves that double the cell, at q = (1/2, 0, 0), is 15 cm⁻¹, with 40% of its kinetic energy on Se (17% on Se3 and 15% on Se1), 31% on Au (22% on Au1), 15% on Sn and 11% on Ba. Under 40 cm⁻¹ the fit can be off by tens of cm⁻¹, and can hide a weak instability. A mode can be low because its atoms are heavy, so these shares needn't show which atom is held most loosely.", "A separate calculation of its harmonic spectrum, by frozen waves, found no imaginary mode at its own wavevectors.", "The remaining notes are on the crystal's structure and ground state.", "At its size, the gap in r²SCAN+rVV10 is typically 20 to 40% too narrow, by our tests, and can be under half the real one."]}, "run_times": {"this_property": ["Drawing of randomly displaced supercells: 2 s on 4 vCPUs (AMD EPYC).", "r²SCAN+rVV10 single point, 252 runs: from 6 s (24 atoms, 12 k-points) to 45 s (24 atoms, 36 k-points) on 16 vCPUs, summing to 55 min.", "r²SCAN+rVV10 single point, 48 runs: from 20 s (24 atoms, 9 k-points) to 31 s (32 atoms, 6 k-points) on 4 vCPUs (AMD EPYC), summing to 20 min.", "r²SCAN DFPT permittivity and Born charges with their ground state (8 atoms, 5×5×5 k-mesh, further k-points of its own for the field's response): 68 s on 16 vCPUs (AMD EPYC).", "phono3py and FourPhonon, phonon Boltzmann transport with three-phonon scattering and randomly sampled four-phonon processes, after a fit of force constants to given forces (8 atoms, 1,331 three-phonon q-points): 12 min on 16 vCPUs (AMD EPYC).", "Together these used 20 vCPU-hours."]}}